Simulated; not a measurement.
{"formula": "K2CrSnBr6", "space_group": "P2_1/c", "property": "electric field gradients and quadrupole couplings", "method": {"name": "r²SCAN+U+rVV10 (U = 1 eV on Cr)", "program": "dft", "known_error": "In our tests on 74 crystals, none a known magnet or with a U, 83 quadrupole couplings lay typically 10% from the measured ones, but small ones can be far off, and in four salts with nearly degenerate d orbitals Fe's Mössbauer splittings were mostly 1.6 to 3 times too large."}, "notes": ["The gradients are for atoms at rest. Vzz is the tensor's principal value of largest size. A coupling is the size of eQVzz/h, for the isotope's tabulated quadrupole moment Q (Stone, IAEA, INDC(NDS)-0833, 2021). A site's number counts its element's sites in the structure's order.", "Spin–orbit coupling is left out, which can move the gradients at and beside Sn. In our tests it moved some heavy elements' by next to nothing, and Bi's in Bi₂Se₃ by over half.", "The gradients are those of the magnetic state, whose order, uneven filling of the orbitals or slight distortion can give a site a gradient or an asymmetry that the structure's symmetry forbids. Where it makes a site's atoms differ, the largest is given. An NQR line leaves out the hyperfine field of that order, which would split it.", "The remaining notes are on the crystal's structure and ground state.", "In our tests on five chlorides and bromides, the gap in r²SCAN with a U was up to 1.5 eV too narrow.", "r²SCAN+U+rVV10 can choose the wrong magnetic order, or give one to a crystal that really has none."], "caution": "The crystal's structure or ground state is in some doubt; see the notes after the results.", "values": {"sites": {"K": {"Vzz_1e21_V_per_m2": -0.59, "asymmetry": 0.22, "isotope": "39K", "quadrupole_coupling_size_MHz": 0.862, "highest_NQR_line_MHz": 0.434}, "Cr": {"Vzz_1e21_V_per_m2": 8.85, "asymmetry": 0.55, "isotope": "53Cr", "quadrupole_coupling_size_MHz": 32.1, "highest_NQR_line_MHz": 16.8}, "Sn": {"Vzz_1e21_V_per_m2": -5.68, "asymmetry": 0.48}, "Br1": {"Vzz_1e21_V_per_m2": 18.2, "asymmetry": 0.07, "Vzz_axis": "at 19° to its shortest bond (to Cr)", "isotope": "79Br", "quadrupole_coupling_size_MHz": 136, "highest_NQR_line_MHz": 67.8}, "Br2": {"Vzz_1e21_V_per_m2": 21.2, "asymmetry": 0.08, "Vzz_axis": "at 19° to its shortest bond (to Cr)", "isotope": "79Br", "quadrupole_coupling_size_MHz": 158, "highest_NQR_line_MHz": 79.1}, "Br3": {"Vzz_1e21_V_per_m2": 23.2, "asymmetry": 0.31, "Vzz_axis": "at 14° to its shortest bond (to Cr)", "isotope": "79Br", "quadrupole_coupling_size_MHz": 173, "highest_NQR_line_MHz": 88.0}}}, "structure": {"cell": {"a": 7.367, "b": 7.975, "c": 12.963, "beta": 125.85}, "sites": [["K", "4e", 0.2162, 0.0903, 0.7512], ["Cr", "2a", 0, 0, 0], ["Sn", "2d", 0.5, 0, 0.5], ["Br", "4e", 0.1211, 0.1995, 0.4461], ["Br", "4e", 0.2531, 0.6801, 0.4521], ["Br", "4e", 0.3408, 0.0234, 0.2311]], "relaxed_in": "r²SCAN+U+rVV10 (U = 1 eV on Cr)", "starting_structure": "a calculated one from the Alexandria database"}, "ground_state": {"method": "r²SCAN+U+rVV10", "program": "dft", "energy_above_hull_meV_per_atom": 29, "magnetic_order": "ferromagnetic", "kind_of_order_is_decided_in_this_method": false}, "notes_on_the_results": {"notes": ["By Löwdin's projections, Br1's p orbital along the axis of Vzz holds 1.73 electrons, and the two across it 1.92 each on average; Br2's p orbital along the axis of Vzz holds 1.71 electrons, and the two across it 1.92 each on average; Br3's p orbital along the axis of Vzz holds 1.68 electrons, and the two across it 1.92 each on average. These counts move charge from anions to cations, so they compare only between sites with like neighbours, and to about 0.03 electron. In our tests such counts followed large changes of a gradient, but not always those of about 10%.", "The remaining notes are on the crystal's structure and ground state.", "The magnetic order is undecided, since the lowest states are too close to rank with confidence. The spins lie 7.4 Å or more apart and hardly couple, so they would be paramagnetic at all but the lowest temperatures.", "The gap depends on the order: in r²SCAN+U+rVV10 and on the same k-points, another state, with opposed spins and no net moment, has a gap that is 0.22 eV wider.", "The electrons with a U may settle in several states, and this is the lowest that a search found in this cell."]}, "run_times": {"this_property": ["r²SCAN+U+rVV10 single point with electric field gradients (20 atoms, 72 k-points, spin-polarised): 68 s on 16 vCPUs (Intel Xeon).", "r²SCAN+U+rVV10 single point (20 atoms, 72 k-points, spin-polarised): 81 s on 16 vCPUs (Intel Xeon).", "Together these used 40 vCPU-minutes."]}}